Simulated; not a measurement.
{"formula": "RbKPbBr4", "space_group": "I4mm", "property": "effective masses", "method": {"name": "r²SCAN+rVV10 without spin–orbit coupling or phonons, as the bare bands' conductivity masses, averaged over each edge's carriers at 300 K", "program": "The DFT code and BoltzTraP2 26.3.1", "known_error": "Without spin–orbit coupling, masses in compounds of Tl, Pb, Bi, Po or At can be far off, and in our tests on two lead chalcogenides were about four times the measured ones or more."}, "notes": ["A carrier's mass is the harmonic mean over directions.", "The distance to the next band is the least at one k-point, among the states within 0.1 eV of the edge.", "Spin–orbit coupling on its heavy atoms can change the masses markedly.", "Values are capped at 50 mₑ. A heavier mass is only rough, and the interpolation's noise can make it far too light.", "Coordinates of k are in the reciprocal axes of the conventional cell.", "The remaining notes are on the crystal's structure and ground state.", "Without spin–orbit coupling, the gap in r²SCAN+rVV10 of a halide of Tl or Pb is typically about 10% too narrow.", "With spin–orbit coupling a gap in r²SCAN+rVV10 is usually too narrow, so it needn't be nearer the real one than the gap without."], "values": {"electron_mass_mₑ": 0.33, "electron_masses_by_direction_mₑ": {"in the ab plane": 0.23, "along c": 8.5}, "electron_density_of_states_mass_mₑ": 0.96, "effective_density_of_conduction_states_at_300_K_per_cm3": 2.4e+19, "conduction_bottom_at": "zone-boundary point k = (0.5, 0.5, 0)", "distance_to_the_next_conduction_band_eV": 0.0, "hole_mass_mₑ": 0.32, "hole_masses_by_direction_mₑ": {"in the ab plane": 0.21, "along c": "over 50"}, "hole_density_of_states_mass_mₑ": 1.0, "effective_density_of_valence_states_at_300_K_per_cm3": 2.5e+19, "valence_top_at": "zone-boundary point k = (0.5, 0.5, 0)", "distance_to_the_next_valence_band_eV": 1.09}, "structure": {"cell": {"a": 5.821, "c": 16.977}, "sites": [["Rb", "2a", 0, 0, 0], ["K", "2a", 0, 0, 0.2711], ["Pb", "2a", 0, 0, 0.6343], ["Br", "2a", 0, 0, 0.458], ["Br", "2a", 0, 0, 0.8073], ["Br", "4b", 0, 0.5, 0.1393]], "relaxed_in": "r²SCAN+rVV10", "starting_structure": "a calculated one from the Alexandria database"}, "ground_state": {"method": "r²SCAN+rVV10", "program": "dft", "energy_above_hull_meV_per_atom": 101, "magnetic_order": "none"}, "notes_on_the_results": {"notes": ["Holes, whose edge lies at the zone-boundary point k = (0.5, 0.5, 0): 0.21 mₑ in the ab plane and 3000 along c, with a harmonic mean of 0.32. Their density-of-states mass, with all bands and valleys, is 1.01 mₑ. At the edge's own wavevector, the next band lies 1.19 eV lower. Among the states within 0.1 eV of the edge, that vertical distance falls to about 1.09 eV."]}, "run_times": {"this_property": ["r²SCAN+rVV10 single point with band energies, 2 runs (7 atoms, 32 k-points): 12 s (bands at 27 k-points) and 22 s (bands at 70 k-points) on 4 vCPUs (Intel Xeon).", "r²SCAN+rVV10 single point with band energies, 4 runs (7 atoms, 32 k-points): from 16 s (bands at 252 k-points) to 23 s (bands at 320 k-points) on 16 vCPUs (Intel Xeon), summing to 78 s.", "BoltzTraP2, band interpolation and Boltzmann transport (7 atoms, 3 bands, 513 irreducible k-points): 8 s on 4 vCPUs (AMD EPYC).", "Together these used 24 vCPU-minutes."]}}